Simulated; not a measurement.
{"step": "CF3C(O)CC(CF3)O* → CF2C(O)CC(CF3)O* + F*", "face": "Rh(100)", "about": "Part of a network of reactions for the thermal atomic layer deposition of Rh on itself. The slab was cut from the crystal at rev-vdW-DF2's lattice (a = 3.811 Å), and is 7.6 Å thick, with its lowest 60% of atoms held. In rev-vdW-DF2 its surface energy is 14% above that of the lowest face that was tried, (111). In rev-vdW-DF2's tests of this slab with Cl, CO and an adatom, a finer k-mesh than the energies' moved an energy of adsorption by up to 0.01 eV (0.6%), a wider cell (where the site was the same) by 0.007 eV (0.4%), and more held layers by 0.02 eV (1.1%), where the percentages are of those energies' mean size.", "method": "Plane-wave PAW DFT in our DFT code. rev-vdW-DF2 made the structures and vibrations, from starts that learned potentials proposed, and r²SCAN+rVV10, optB88-vdW and RPBE are single points on those structures. optB88-vdW is close kin to rev-vdW-DF2, so their agreement shows little, and RPBE has no dispersion, so it binds large fragments too weakly. A star marks what is adsorbed. Each fragment is alone in its cell on a clean face, where a film that grows is crowded and rough. Energies are electronic, with no zero-point energy unless they say so. The slab is Rh125, with its lowest 75 atoms held, in a cell of 1.82 nm² by 25 Å, with a dipole correction. Its k-mesh is 2×2 shifted for structures and 3×3 shifted for energies, which are extrapolated from a Gaussian smearing of 0.2 eV. Each energy had a search for lower electronic states. rev-vdW-DF2's also tested for a magnet, and the other methods have spin only where it found one. Wavenumbers are with the slab held still, so by the reduced mass the stretch of a bond to one of its atoms is too low, by up to about half where that atom is much the lighter. Reactants and products are each at their lowest found, and apart, from runs that aren't among those timed here. Atoms count as bonded within 1.22 times the sum of their covalent radii plus 0.1 Å, and hollows of different stacking aren't told apart.", "search": "The learned potential PET-MAD began 18 scans and 40 guesses with the bonds half made, and refined the lowest, which it also tried at 24 other places. Another learned potential climbed from 32 copies of the lowest tops. DFT tried 3 of the lowest paths, and a lower one may exist. Moves between sites and conformers are taken to be faster than the step. One calculator jumped between all these structures, which is the likely cause of any warning on its trajectory's energy.", "known_errors": ["Against 15 barriers of small molecules on Ru, Rh, Ir and NiAl, derived from measurements (three are those of functionals that match molecular beams, one of them RPBE), the mean absolute error was 0.41 eV (46% of the mean size) in rev-vdW-DF2, 0.50 (55%) in r²SCAN+rVV10, 0.35 (39%) in optB88-vdW and 0.16 (18%) in RPBE. On average rev-vdW-DF2 put the 7 from the gas 0.56 eV (77%) too low, the 5 splittings on the surface 0.29 eV (31%) too low and the 3 recombinations 0.28 eV (22%) too high. In rev-vdW-DF2, 29 differences between them of over 0.2 eV (0.87 on average) were 58% off, and 86% had the right sign. So rev-vdW-DF2 missed our pass mark (0.2 eV and 25%, with differences under 50% off and 85% right in sign). RPBE met it. Trends between faces are barely tested. No measured case had a halogen, a precursor or a large ligand, or was on Mo or a silicide.", "A random 162 steps were searched again on PET-MAD alone, about three times as hard and from another seed. In rev-vdW-DF2 its top was over 0.1 eV lower (about 14% of a typical barrier) in 24, and that much higher in 11. Only 10 of the lower ones were converged saddles that lead to the products, and those were at most 0.5 eV lower.", "As a test of the program alone, VASP made r²SCAN+rVV10 single points on the same structures for 1099 steps of smaller fragments without spin. Its barriers differed from our DFT code's by a mean 0.004 eV (0.6% of their mean size), and by at most 0.03."], "outcome": "The top is a saddle that was converged on DFT's forces, with a negative curvature along its mode. DFT relaxations from its two sides gave the structures before and after it. Those could stop at 0.05 eV/Å, so either may be a shelf and no true minimum.", "top_above_the_reactants_eV": {"rev-vdW-DF2": 0.98, "r²SCAN+rVV10": 1.01, "optB88-vdW": 0.95, "RPBE": 1.14, "range": "0.19 eV, 19% of their mean size (0.06 eV without RPBE)"}, "reaction_energy_eV": {"rev-vdW-DF2": 0.01, "r²SCAN+rVV10": -0.07, "optB88-vdW": -0.03, "RPBE": 0.15, "range": "0.22 eV, of values near zero (0.08 eV without RPBE)", "signs": "differ, but only by RPBE's"}, "rates": {"about": "By transition-state theory, at kT/h over the highest in free energy of the top and the two sides, with no tunnelling, diffusion or count of equivalent paths. Where two fragments meet, a constant is per site, and is to be multiplied by both coverages. The adsorbate's atoms vibrate harmonically on a rigid slab, with imaginary modes and those under 50 cm⁻¹ raised to that, which understates the entropy of what is loosely bound.", "°C": [200, 300, 400], "forward": {"rev-vdW-DF2_zero_point_change_to_the_top_eV": -0.06, "rev-vdW-DF2_prefactor_over_the_top_at_300_°C_per_s": "4.9e+12", "log10_rate_constant_per_s": {"rev-vdW-DF2": [2.8, 4.6, 5.9], "r²SCAN+rVV10": [2.5, 4.4, 5.7], "optB88-vdW": [3.2, 4.9, 6.1], "RPBE": [1.1, 3.2, 4.7], "range": [2.1, 1.7, 1.4], "range_without_RPBE": [0.7, 0.5, 0.4]}}, "backward": {"rev-vdW-DF2_zero_point_change_to_the_top_eV": 0.01, "rev-vdW-DF2_prefactor_over_the_top_at_300_°C_per_s": "1.0e+13", "log10_rate_constant_per_s": {"rev-vdW-DF2": [2.5, 4.4, 5.7], "r²SCAN+rVV10": [1.4, 3.5, 4.9], "optB88-vdW": [2.4, 4.3, 5.6], "RPBE": [2.3, 4.2, 5.5], "range": [1.1, 0.9, 0.8], "range_without_RPBE": [1.1, 0.9, 0.8]}}}, "in_rev-vdW-DF2": {"apart": {"CF3C(O)CC(CF3)O*": "O to 2 Rh (×2); C to 1 Rh (×2); C to 2 Rh", "F*": "F to 2 Rh", "CF2C(O)CC(CF3)O*": "O to 1 Rh; C to 1 Rh (×3); C to 2 Rh; O to 2 Rh"}, "along_the_path": {"before": {"eV_against_the_top_on_the_structures_mesh": -0.97, "parting_C10–F12_Å": 1.35, "bonded": "O to 2 Rh (×2); C to 1 Rh (×2); C to 2 Rh"}, "top": {"eV_against_the_top_on_the_structures_mesh": 0.0, "parting_C10–F12_Å": 1.89, "bonded": "O to 2 Rh (×2); C to 1 Rh (×2); C to 2 Rh; F to 2 Rh"}, "after": {"eV_against_the_top_on_the_structures_mesh": -0.58, "parting_C10–F12_Å": 3.7, "bonded": "O to 2 Rh (×2); C to 2 Rh; C to 1 Rh; F to 2 Rh"}}, "at_the_top": {"bonds_to_the_slab_Å": {"O1–Rh(s)": [2.07, 2.29], "C2–Rh(s)": [2.37], "C3–Rh(s)": [1.98, 2.03], "C4–Rh(s)": [2.29], "O5–Rh(s)": [2.08, 2.21], "F12–Rh(s)": [2.36, 2.37]}, "own_bonds_Å": {"O1–C2": 1.35, "C2–C3": 1.44, "C3–C4": 1.42, "C4–O5": 1.35, "C4–C6": 1.52, "C6–F7": 1.35, "C6–F8": 1.36, "C6–F9": 1.35, "C2–C10": 1.46, "C10–F11": 1.3, "C10–F13": 1.31}, "bader_charge_e": -1.43, "bader_charges_e": {"O1": -0.98, "C2": 0.62, "C3": -0.2, "C4": 0.57, "O5": -0.97, "C6": 1.77, "F7": -0.63, "F8": -0.61, "F9": -0.63, "C10": 1.48, "F11": -0.61, "F12": -0.61, "F13": -0.62}, "work_function_eV": {"clean": 5.37, "with_it": 5.45}, "d_band_centre_of_the_bonded_atoms_when_clean_eV": -1.69, "largest_move_of_a_slab_atom_Å": 0.18, "wavenumbers_cm-1": "389i 40 49 52 63 91 105 139 156 160 189 205 270 296 302 357 363 392 421 453 471 498 548 572 589 617 636 668 737 821 1024 1060 1087 1112 1174 1207 1286 1290 1443", "structure_Å": "O1 0.00 0.00 1.68; C2 -0.50 1.22 1.94; C3 0.14 2.43 1.49; C4 0.81 3.59 1.96; O5 0.39 4.83 1.64; C6 1.64 3.55 3.24; F7 2.15 2.32 3.46; F8 0.85 3.86 4.30; F9 2.65 4.43 3.22; C10 -1.64 1.27 2.84; F11 -1.86 0.25 3.62; F12 -3.25 1.08 1.87; F13 -1.95 2.41 3.41; Rh(s) -1.16 -0.34 0.00; Rh(s) 1.61 -0.27 0.07; Rh(s) -1.19 2.43 0.03; Rh(s) 1.67 2.46 0.16; Rh(s) -1.13 5.13 0.06; Rh(s) 1.68 5.16 0.05; Rh(s) -3.82 -0.31 0.04; Rh(s) -3.83 2.45 0.04"}}, "notes": ["Whatever has over nine atoms other than H is in a wider cell than the rest. Each energy is taken against its own cell's clean slab."], "run_times": ["a search for a fragment's poses with the learned potential PET-MAD (138 atoms): 1,367 s on 16 vCPUs (AMD EPYC).", "a search for a step's saddles with the learned potential PET-MAD (138 atoms): 2,011 s on 16 vCPUs (Intel Xeon).", "rev-vdW-DF2 search for a saddle and its ends in our DFT code, with the learned potential PET-MAD choosing the steps (138 atoms): 2,887 s on 16 vCPUs (AMD EPYC).", "rev-vdW-DF2 relaxation of a slab in our DFT code (125 atoms): 209 s on 16 vCPUs (Intel Xeon).", "a run of our DFT code that needed more memory, 2 runs (125 to 138 atoms): 687 to 912 s each on 16 vCPUs (Intel Xeon).", "rev-vdW-DF2 single point on a slab in our DFT code, with a search for lower electronic states, 2 runs (125 to 138 atoms): 438 to 1,073 s each on 32 vCPUs (AMD EPYC, Intel Xeon).", "r²SCAN+rVV10 single point on a slab in our DFT code, with a search for lower electronic states, 2 runs (125 to 138 atoms): 560 to 561 s each on 16 vCPUs (AMD EPYC, Intel Xeon).", "optB88-vdW single point on a slab in our DFT code, with a search for lower electronic states, 2 runs (125 to 138 atoms): 151 to 656 s each on 16 vCPUs (AMD EPYC, Intel Xeon).", "RPBE single point on a slab in our DFT code, with a search for lower electronic states, 2 runs (125 to 138 atoms): 160 to 285 s each on 16 vCPUs (AMD EPYC, Intel Xeon).", "rev-vdW-DF2 single point on a slab in our DFT code, with a search for lower electronic states (125 atoms): 210 s on 16 vCPUs (Intel Xeon).", "searches for saddles and their ends with a learned potential, and not DFT (138 atoms): 23 s on one shared H100.", "rev-vdW-DF2 force constants of an adsorbate by finite differences in our DFT code, 3 runs (138 atoms): 895 to 3,350 s each on 16 vCPUs (AMD EPYC, Intel Xeon)."]}